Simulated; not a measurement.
{"formula": "Co3Ga2", "space_group": "P4/mmm", "property": "magnetic ground state among collinear orders", "method": {"name": "r²SCAN", "program": "dft", "known_error": "On metals of V to Ni other than oxides and halides in our tests, it told rightly whether a magnet has a net moment or is an antiferromagnet in 82 of 96, made strong magnets' net moments 14% too large on average, and gave moments to 13 of 22 that have no magnetic order. Its competing phases and elements may have used one too. Put on one zero, their energies agreed within 0.13 meV per atom in nine of ten, but about one magnetic run in fifty ended in another state."}, "notes": ["The moments are spins alone, and a site's is that within a sphere whose radius is about 0.4 of its atom's shortest bond.", "A label such as Co1 counts that element's sites, in the structure's order.", "Moments that are too large can reverse the polarisation's sign, as they do in iron.", "r²SCAN puts the magnetic metals Cr, Fe and Co too low in energy beside many of their compounds, so one that has been made can seem unstable, most of all where that element is among its competing phases.", "In our tests r²SCAN made most magnetic metals' net moments too large, a few by over half. A weak moment can be several times too large, and even a large one may not be real."], "caution": "Some of these results are doubtful; see the notes after them.", "values": {"magnetic_order": "ferrimagnetic", "kind_of_order_is_decided_in_this_method": false, "net_moment_μB_per_formula_unit": 2.42, "magnetisation_T": 0.49, "site_moments_μB": {"Co1": 0.77, "Co2": 2.19, "Co3": -0.6, "Co4": 1.68}, "spin_polarisation_at_fermi_level_percent": -30, "list_of_orders": [{"order": "parallel spins on Co2 and Co4 with Co3 opposed", "energy_meV_per_magnetic_atom": -2.7}, {"order": "parallel spins on Co2 and Co4 with Co1 opposed", "energy_meV_per_magnetic_atom": 0}, {"order": "spins opposed in half of the Co2–Co4 pairs at 2.43 Å, all of the Co4–Co4 pairs at 2.68 Å, none of the Co1–Co3 pairs at 2.83 Å and none of the Co3–Co4 pairs at 2.92 Å", "energy_meV_per_magnetic_atom": 87}, {"order": "spins opposed in all of the Co2–Co4 pairs at 2.43 Å, none of the Co4–Co4 pairs at 2.68 Å, all of the Co1–Co3 pairs at 2.83 Å and all of the Co3–Co4 pairs at 2.92 Å (0.7 to 1.4 μB on Co)", "energy_meV_per_magnetic_atom": 181}]}, "structure": {"cell": {"a": 2.864, "c": 14.14}, "sites": [["Co", "1a", 0, 0, 0], ["Co", "1d", 0.5, 0.5, 0.5], ["Co", "2g", 0, 0, 0.1998], ["Co", "2g", 0, 0, 0.4051], ["Ga", "2h", 0.5, 0.5, 0.0998], ["Ga", "2h", 0.5, 0.5, 0.3003]], "relaxed_in": "r²SCAN", "starting_structure": "a calculated one from the Alexandria database"}, "ground_state": {"method": "r²SCAN", "program": "dft", "energy_above_hull_meV_per_atom": 19}, "notes_on_the_results": {"notes": ["By their coarse meshes of k-points, the list's energies can be several meV off.", "The polarisation is averaged over about 0.1 eV, and is negative since it favours the minority spin.", "The magnetic order is undecided, since the lowest states are too close to rank with confidence. One of them has a net moment of 2.9 μB per formula unit, and the values are for another. Spins are parallel out to 2.68 Å, and opposed in all of the Co1–Co3 pairs at 2.83 Å and in none of the Co1–Co1 pairs at 2.86 Å.", "This is the lowest state found from 23 collinear starts. The list's distances and energies, per Co, are from rougher runs with fewer k-points, on the structure relaxed from parallel spins. With the two compared states relaxed and with the full k-points, the best other state whose large spins aren't parallel lies 73 meV per Co higher. The list leaves out further states, from +91 up."]}}